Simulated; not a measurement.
{"formula": "CaAgPO4", "space_group": "Cmcm", "property": "electronic permittivity and Born charges", "method": {"name": "HSE06 perturbation theory, with the ions held, on the structure from r²SCAN", "program": "dft", "known_error": "In our tests of HSE06 on 19 crystals without moments, the electronic permittivity was typically 2% from the measured one, and at worst 35% too low."}, "notes": ["The indices and the reflectance, at normal incidence, hold well below the gap and above the vibrations, and the polarisability is by Clausius and Mossotti's relation. A single permittivity is a mean over directions, and the single index and the reflectance follow from the mean electronic permittivity. The principal indices are listed lowest first, and the birefringence is their spread.", "Tensors have x along a and y in the plane of a and b, and a Born tensor is that of the atom at its site's listed position, with a row for each direction of the field. An element's sites are numbered in the structure's order.", "The structure's stability wasn't tested in HSE06.", "The remaining notes are on the crystal's structure and ground state.", "r²SCAN puts Cu's and Ag's filled d levels too high, so such a compound's gap is typically 0.8 to 1.5 eV too narrow, and can close."], "structure": {"cell": {"a": 5.625, "b": 9.147, "c": 6.992}, "sites": [["Ag", "4c", 0, 0.3144, 0.25], ["Ca", "4a", 0, 0, 0], ["P", "4c", 0, 0.6554, 0.25], ["O", "8f", 0, 0.2467, 0.5721], ["O", "8g", 0.2236, 0.5541, 0.25]], "relaxed_in": "r²SCAN", "starting_structure": "a calculated one, made by putting other elements into a structure from the Materials Project or the Crystallography Open Database and relaxing it with the learned potential PET-OMat"}, "values": {"electronic_permittivity": 3.07, "refractive_index": 1.75, "principal_refractive_indices": [1.729, 1.757, 1.766], "birefringence": 0.038, "reflectance_below_the_gap": 0.074, "electronic_polarisability_Å3_per_formula_unit": 8.75, "electronic_permittivity_tensor": [[2.99, 0, 0], [0, 3.12, 0], [0, 0, 3.09]], "born_charges_e": [{"site": "Ag", "mean": 1.36, "tensor": [[1.14, 0, 0], [0, 1.37, 0], [0, 0, 1.56]]}, {"site": "Ca", "mean": 2.56, "tensor": [[2.49, 0, 0], [0, 2.78, 0.22], [0, -0.08, 2.4]]}, {"site": "P", "mean": 3.54, "tensor": [[3.57, 0, 0], [0, 3.52, 0], [0, 0, 3.53]]}, {"site": "O1", "mean": -1.83, "tensor": [[-1.28, 0, 0], [0, -1.86, -0.53], [0, -0.61, -2.35]]}, {"site": "O2", "mean": -1.9, "tensor": [[-2.32, 0.39, 0], [0.45, -1.98, 0], [0, 0, -1.39]]}]}, "ground_state": {"method": "r²SCAN", "program": "dft", "energy_above_hull_meV_per_atom": 21, "magnetic_order": "none"}, "run_times": {"this_property": ["HSE06 single point (14 atoms, 16 k-points): 11 s on 16 vCPUs (AMD EPYC).", "HSE06 DFPT permittivity and Born charges with their ground state (14 atoms, 16 k-points, further k-points of its own for the field's response): 44 s on 16 vCPUs (Intel Xeon).", "Together these used 15 vCPU-minutes."]}}